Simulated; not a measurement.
{"formula": "C21H23NO5S", "space_group": "P1", "property": "Bader charges", "method": {"name": "r²SCAN+rVV10, with Bader's analysis of the density", "program": "our DFT code", "known_error": "In our tests on over 100 crystals, our DFT code's and VASP's mean charges of an element differed by 0.01 e in the median, and by about 0.3 e at most, in perchlorates, where our DFT code's match a calculation with all the electrons."}, "notes": ["Sites are numbered by element in the order of the structure's list, and are given only where an element's atoms differ by 0.05 e or more.", "A Bader charge is not an oxidation state: in a salt it's usually smaller, and in an alloy it also counts how the atoms share the space.", "Our own script averages the atoms' charges, and gives any maximum of the density on a bond between two like atoms of a non-metal or metalloid to those atoms.", "The remaining notes are on the crystal's structure and ground state.", "In a crystal of molecules, the gap in r²SCAN+rVV10 was typically 35 to 45% narrower than by G₀W₀ in our tests."], "values": {"mean_charges_e": {"C": 0.21, "H": 0.07, "O": -1.1, "N": -0.63, "S": 0.12}, "charges_of_unlike_sites_e": {"C1": 0.95, "C2": -0.17, "C3": -0.01, "C4": -0.02, "C5": 1.02, "C6": 0.48, "C7": -0.02, "C8": -0.04, "C9": -0.05, "C10": -0.02, "C11": -0.04, "C12": 2.11, "C13": -0.03, "C14": -0.05, "C15": -0.02, "C16": -0.02, "C17": -0.01, "C18": 0.43, "C19": -0.03, "C20": -0.03, "C21": -0.02, "H1": 0.03, "H2": 0.01, "H3": 0.08, "H4": 0.07, "H5": 0.08, "H6": 0.09, "H7": 0.05, "H8": 0.09, "H9": 0.06, "H10": 0.01, "H11": 0.48, "H12": 0.04, "H13": 0.05, "H14": 0.06, "H15": 0.06, "H16": 0.04, "H17": 0.06, "H18": 0.06, "H19": 0.05, "H20": 0.03, "H21": 0.02, "H22": 0.05, "H23": 0.02, "O1": -0.75, "O2": -1.25, "O3": -1.15, "O4": -1.19, "O5": -1.18}, "mean_basin_volumes_Å3": {"C": 9.7, "H": 6.5, "O": 15.8, "N": 12.1, "S": 27.0}}, "structure": {"cell": {"a": 5.555, "b": 9.384, "c": 10.768, "alpha": 112.1, "beta": 97.53, "gamma": 104.64}, "sites": [["C", "1a", 0, 0, 0], ["C", "1a", 0.0095, 0.7587, 0.7593], ["C", "1a", 0.0002, 0.3363, 0.741], ["C", "1a", 0.0752, 0.7058, 0.532], ["C", "1a", 0.0936, 0.2794, 0.1884], ["C", "1a", 0.0934, 0.1037, 0.1569], ["C", "1a", 0.1742, 0.7744, 0.6746], ["C", "1a", 0.2661, 0.5417, 0.1777], ["C", "1a", 0.275, 0.3837, 0.1438], ["C", "1a", 0.4284, 0.6469, 0.1393], ["C", "1a", 0.451, 0.3327, 0.0705], ["C", "1a", 0.5086, 0.1264, 0.4174], ["C", "1a", 0.5544, 0.1564, 0.705], ["C", "1a", 0.6031, 0.595, 0.0665], ["C", "1a", 0.6149, 0.4392, 0.0333], ["C", "1a", 0.6509, 0.6042, 0.5595], ["C", "1a", 0.7478, 0.6726, 0.7023], ["C", "1a", 0.7785, 0.1852, 0.6409], ["C", "1a", 0.8139, 0.6214, 0.4746], ["C", "1a", 0.864, 0.0369, 0.5868], ["C", "1a", 0.9121, 0.0283, 0.2262], ["H", "1a", 0.0797, 0.3168, 0.8293], ["H", "1a", 0.1522, 0.3626, 0.6901], ["H", "1a", 0.1286, 0.5794, 0.2339], ["H", "1a", 0.2028, 0.7216, 0.4667], ["H", "1a", 0.3772, 0.8416, 0.7207], ["H", "1a", 0.4194, 0.7687, 0.1675], ["H", "1a", 0.3955, 0.0494, 0.6324], ["H", "1a", 0.4649, 0.2123, 0.0445], ["H", "1a", 0.4476, 0.5365, 0.5145], ["H", "1a", 0.4885, 0.2618, 0.7372], ["H", "1a", 0.6345, 0.2858, 0.3365], ["H", "1a", 0.6167, 0.1369, 0.7959], ["H", "1a", 0.6217, 0.6597, 0.769], ["H", "1a", 0.7322, 0.6761, 0.0359], ["H", "1a", 0.7541, 0.4008, 0.9789], ["H", "1a", 0.7046, 0.9293, 0.5147], ["H", "1a", 0.714, 0.0094, 0.1789], ["H", "1a", 0.7375, 0.5689, 0.3633], ["H", "1a", 0.9366, 0.9136, 0.2167], ["H", "1a", 0.9376, 0.0142, 0.6742], ["H", "1a", 0.9353, 0.4419, 0.7785], ["H", "1a", 0.9592, 0.1106, 0.3358], ["H", "1a", 1.0171, 0.0564, 0.5349], ["O", "1a", 0.3472, 0.0998, 0.196], ["O", "1a", 0.3795, 0.9891, 0.3917], ["O", "1a", 0.704, 0.2297, 0.5265], ["O", "1a", 0.8346, 0.0187, 0.929], ["O", "1a", 0.9405, 0.3283, 0.2493], ["N", "1a", 0.4676, 0.2083, 0.3357], ["S", "1a", 0.1481, 0.8474, 0.9397]], "relaxed_in": "r²SCAN+rVV10", "starting_structure": "a measured one from the Crystallography Open Database"}, "ground_state": {"method": "r²SCAN+rVV10", "program": "our DFT code", "energy_above_hull_meV_per_atom": 218, "magnetic_order": "none"}, "notes_on_the_results": {"notes": ["The basins leave out 3% of the cell, where the density is under 0.001 electrons per bohr³."]}, "run_times": {"this_property": ["Our DFT code, r²SCAN+rVV10 single point with Bader charges (51 atoms, 96 k-points): 45 s on 16 vCPUs (AMD EPYC)."]}}